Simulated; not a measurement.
{"formula": "NaBS2O8", "space_group": "P2/c", "property": "point defect", "of": {"defect": "F on O's site", "site": ["O", "4g", 0.1628, 0.1535, 0.9927]}, "method": {"name": "HSE06 supercell at one k-point, with the atoms held where r²SCAN left them after a search in PBEsol, and corrected for its size", "program": "VASP 6.6.1, with our DFT code for the band gap and the permittivities, and pydefect 0.10.1 for the correction", "known_error": "Twenty donors' levels were 0.13 eV from measured ones on average, but the eight deeper than 0.1 eV were 0.3 off and the worst 1.2; it binds localised holes less deeply than our study in r²SCAN, by up to 2 eV in the widest gaps."}, "notes": ["Only the nearest neighbours are listed, so longer bonds may be left out.", "The remaining notes are on the crystal's structure and ground state.", "The gap in r²SCAN is typically 20 to 30% too narrow, by our tests."], "caution": "Some of these results are doubtful; see the notes after them.", "values": {"host_band_gap_eV": 8.24, "stable_charges": [1, -1], "transition_levels": [{"charges": "+1/-1", "above_valence_band_eV": 4.0, "below_conduction_band_eV": 4.24}]}, "structure": {"cell": {"a": 5.513, "b": 7.535, "c": 7.77, "beta": 108.78}, "sites": [["Na", "2e", 0, 0.066, 0.25], ["B", "2f", 0.5, 0.5457, 0.25], ["S", "4g", 0.3685, 0.2746, 0.0051], ["O", "4g", 0.1628, 0.1535, 0.9927], ["O", "4g", 0.3224, 0.4422, 0.1038], ["O", "4g", 0.3257, 0.3406, 0.8111], ["O", "4g", 0.3747, 0.2121, 0.4131]], "relaxed_in": "r²SCAN", "starting_structure": "a calculated one from the Materials Project"}, "ground_state": {"method": "r²SCAN", "program": "our DFT code", "energy_above_hull_meV_per_atom": 0, "magnetic_order": "none"}, "notes_on_the_results": {"notes": ["Charges from +1 to −1 were calculated, in a supercell of 96 atoms whose images lie 11.0 Å apart. There, at one mean-value k-point, away from Γ, VASP relaxed twelve defect structures with PBEsol, and then, with r²SCAN, the best at each charge that the defect held. A relaxation stops, often at its first step in the second functional, once it is predicted to gain under 4 meV more in the first or 8 meV in the second, and that gain is counted. One that runs out of steps may have up to 50 meV left. The size correction (after Kumagai and Oba) uses a static permittivity of 3.4 to 5.9 by axis. Of three sites it is on the one that is lowest at a charge of +1, by 0.23 and 0.54 eV in PBEsol. Its other charges were started only there, and on another site its levels may differ. Of the four sites that O has, only three were calculated.", "VASP then ran HSE06 on three of the defect's structures and on the perfect cell, with the atoms held. Those are the states that were stable in r²SCAN or might become so, and the hybrid hasn't tested any other charge. The valence-band top is the perfect cell's highest level, moved by r²SCAN's step from its k-point to the true top, and the gap of 8.2 eV is HSE06's by our DFT code.", "As the Fermi level rises through the gap, the defect's charge goes from +1 to −1. (+1/−1) lies 4.00 eV above the valence-band top and 4.24 eV below the conduction-band bottom. It takes more than one electron at once (negative U), and there the charge 0 lies 0.30 eV higher.", "Counting from the valence-band top, the study from r²SCAN's energies, in the same gap, has (+1/0) unsettled at 3.07 eV; (0/−1) at 4.67 eV. That study's energy at a charge of 0 isn't plain r²SCAN's, whose self-interaction tends to spread a carrier. The trapped hole's energy is taken from its orbital, as calculated in the same structure without that carrier.", "At a charge of +1, it has 1 S at 1.54 Å, where O had 1 S at 1.43 Å. At a charge of −1, it has 2 Na at 2.12 Å and 1 S at 2.46 Å, where O had 1 S at 1.43 Å, and lies 0.8 Å off the site, and one O atom has moved 0.7 Å away from the defect's site.", "With self-interaction taken out, the study in r²SCAN traps a hole 4.67 eV from the valence-band top, at a charge of 0. Methods can differ by half an eV or more on such a carrier, even on one structure.", "HSE06 often makes so wide a gap too narrow, by a few tenths of an eV or, in the widest, by over 2 eV, so levels may lie further from one edge or both than is given, and one just inside the true gap may be missed."]}, "run_times": {"this_property": ["Our DFT code, r²SCAN single point (24 atoms, 36 k-points): 21 s on 4 vCPUs (Intel Xeon).", "Our DFT code, HSE06 single point (24 atoms, 20 k-points): 26 s on 16 vCPUs (AMD EPYC).", "Our DFT code, r²SCAN single point with band energies (24 atoms, 72 k-points, bands at 4 k-points): 4 s on 16 vCPUs (AMD EPYC).", "Our DFT code, r²SCAN DFPT Γ-point phonons, permittivity and Born charges with their ground state (24 atoms, 36 k-points, further k-points of its own for the field's response): 44 s on 16 vCPUs (AMD EPYC).", "pydefect, finite-size charge corrections, 18 runs: 2 to 5 s each on 4 vCPUs, summing to 50 s.", "Its runs, timed or not, include those on the perfect crystal, and the semilocal search for the defect's structures."]}}